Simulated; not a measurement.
{"formula": "Ra2BiF8", "space_group": "Imm2", "property": "relaxed structure and formation energy", "method": {"name": "r²SCAN", "program": "dft", "known_error": "On oxides and halides in our tests, it missed measured formation enthalpies by 0.07 eV per atom and volumes by 1% on average."}, "notes": ["A learned potential took the relaxation's first steps, and DFT finished it. No distortion of lower symmetry was looked for, except any that an order of spins or orbitals brings, so the crystal may be unstable against one.", "The values with spin–orbit coupling rest on a further run, with no atom moved and the spins started along c. All the others leave it out. In our tests on four compounds of Pb, formation energies lay 0.12 eV per atom below measured enthalpies on average without the coupling, and 0.03 below with it.", "Without spin–orbit coupling, which lowers free atoms of Tl, Pb, Bi and Po, the cohesive energy is too high.", "A label such as F1 counts that element's sites, in the structure's order.", "The formation energy is relative to bcc Ra, rhombohedral Bi and F₂ molecules.", "Our list of phases has no other structure of this formula, so none was compared.", "Nearly all the compounds of Ra from which the hull is built are copies of like elements' compounds, so a missing competing phase is likelier than usual.", "Radium has no stable isotope, so this crystal is radioactive.", "Its gap is called direct or indirect in the zone of the magnetic cell, which is twice as large as the crystal's primitive cell and folds its bands.", "r²SCAN can choose the wrong magnetic order, or give one to a crystal that really has none."], "caution": "Some of these results are doubtful; see the notes after them.", "structure": {"cell": {"a": 5.725, "b": 13.393, "c": 4.696}, "sites": [["Ra", "4d", 0, 0.3192, 0], ["Bi", "2a", 0, 0, 0.1277], ["F", "4c", 0.2357, 0, 0.4795], ["F", "4d", 0, 0.2057, 0.483], ["F", "8e", 0.2586, 0.3838, 0.4986]], "relaxed_in": "r²SCAN", "before_relaxation": {"source": "a guess, made by putting other elements into another crystal's structure, with its cell estimated from like compounds, by learned potentials and a fit to DFT's volumes", "space_group": "Imm2", "cell": {"a": 5.668, "b": 13.679, "c": 4.526}, "sites": [["Ra", "4d", 0, 0.3237, 0], ["Bi", "2a", 0, 0, 0.0723], ["F", "4c", 0.2446, 0, 0.475], ["F", "4d", 0, 0.1998, 0.4873], ["F", "8e", 0.2456, 0.3689, 0.4938]]}}, "values": {"formation_energy_eV_per_atom": -3.261, "energy_above_hull_meV_per_atom": 12, "cohesive_energy_eV_per_atom": 4.37, "band_gap_eV": 0.58, "gap_is_direct": false, "least_direct_gap_eV": 0.68, "density_g_per_cm3": 7.5, "volume_Å3_per_atom": 16.37, "magnetic_order": "antiferromagnetic", "kind_of_order_is_decided_in_this_method": true, "net_moment_μB_per_formula_unit": 0.0, "formation_energy_with_spin_orbit_eV_per_atom": -3.207, "band_gap_with_spin_orbit_eV": 0.58, "dimensions_of_bonding": 3, "is_polar": true, "nearest_neighbours_Å": {"Bi–F": 2.13, "Ra–F": 2.73}, "neighbours": {"Ra": "12 F at 2.73 to 3.05 Å [RaF₁₂ anticuboctahedron]", "Bi": "6 F (2 at 2.13 and 4 at 2.17 Å) [BiF₆ trigonal prism]", "F1": "1 Bi at 2.13 Å and 2 Ra at 2.86 Å", "F2": "4 Ra (1 at 2.73, 1 at 2.86 and 2 at 2.88 Å)", "F3": "1 Bi at 2.17 Å and 3 Ra (1 at 2.90, 1 at 2.91 and 1 at 3.05 Å)"}, "lowest_mixture_of_other_formulas": [{"formula": "Ra4Bi3F17", "space_group": "P1", "share_of_atoms": 0.364, "formation_energy_eV_per_atom": -3.395, "structure_is_by_analogy": true}, {"formula": "RaBi2F12", "space_group": "P1", "share_of_atoms": 0.341, "formation_energy_eV_per_atom": -2.452, "structure_is_by_analogy": true}, {"formula": "RaF2", "space_group": "Fm-3m", "share_of_atoms": 0.295, "formation_energy_eV_per_atom": -4.072}], "energy_above_that_mixture_meV_per_atom": 12}, "notes_on_the_results": {"notes": ["The hull is built from a list of measured and predicted phases of these elements, in the same method. Most of those were relaxed by a learned potential and then loosely by DFT, which in a few left the potential's cell as it was. Unlike the crystal, the competing phases and elements weren't searched for opposed orders of spins that no one atom holds, which could lower some of them.", "Through its 12 F, Ra shares faces with 6 Ra, edges with 1 Ra and 3 Bi, and corners with 2 Ra and 2 Bi. Through its 6 F, Bi shares edges with 6 Ra, and corners with 4 Ra.", "Each spin is spread over several atoms or lies between them. The spin density's absolute value adds up to 1.07 μB per formula unit, and the moments within atomic spheres, without their signs, to 0.82. The state that counts as parallel spins has a net moment of 1.00 μB per formula unit.", "Spin–orbit coupling changes the gap by at most a third, and on average narrows the direct gaps by under a third of the least one, so the bands are taken not to be inverted by it.", "Where a spin is spread over several atoms, as here, the gap in r²SCAN was typically about half of HSE06's in our tests.", "By the formula's charges, its Bi has a partly filled s shell, so in the real crystal those ions may split into two valences, and have no moments. In our tests the lowest forms of BaBiO₃, SrBiO₃ and BiO₂ had two Bi sites and no moments."]}, "run_times": {"relaxation_and_ground_state": ["The learned potential PET-MAD, first guess at the structure, which DFT may not use (11 atoms): 13 s on 4 vCPUs (AMD EPYC).", "r²SCAN single point, 25 runs: from 17 s (11 atoms, 72 k-points, light settings) to 17 min (22 atoms, 144 k-points, spin-polarised) on 4 vCPUs, summing to 81 min.", "r²SCAN single point, 3 runs (22 atoms, 36 k-points, spin-polarised, light settings): 8 to 15 s each on 16 vCPUs, summing to 36 s.", "r²SCAN relaxation, 2 runs (11 atoms): 2.1 min (480 k-points, 7 steps) and 2.2 min (120 k-points, spin-polarised, 10 steps) on 16 vCPUs (Intel Xeon).", "r²SCAN single point with band energies (22 atoms, 128 k-points, bands at 104 k-points, spin-polarised): 5.3 min on 16 vCPUs (Intel Xeon).", "r²SCAN single point with band energies, 2 runs (22 atoms, spin-polarised): 4.1 min (36 k-points, bands at 11 k-points) and 11 min (128 k-points, bands at 26 k-points) on 4 vCPUs (Intel Xeon).", "r²SCAN+SOC single point with band energies (22 atoms, 36 k-points, bands at 11 k-points): 50 min on 4 vCPUs (Intel Xeon).", "r²SCAN+SOC single point with band energies (22 atoms, 36 k-points, with a search for the band edges over many further k-points): 1.7 h on 16 vCPUs (Intel Xeon).", "Together these used 40 vCPU-hours."]}}